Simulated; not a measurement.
{"material": "amorphous Ga₀.₇Ba₀.₃O₁.₃₅ on GaN", "family": "amorphous insulators on GaN and silicon carbide", "design": {"channel": "GaN", "host": "Ga", "guest": "Ba", "share": 0.3, "nitrogen": 0}, "what": "one periodic stack of amorphous Ga₀.₇Ba₀.₃O₁.₃₅ and GaN(0001), with two interfaces", "formula": "Ba15Ga156H18N120O78", "method": "Quenched from the melt with the learned potential PET-MAD, and partly relaxed in r²SCAN with the channel's inner planes held. The barriers use this stack's line-up, HSE06 edges for the channel, and dielectric-dependent PBE0 edges for the vibrating glass. The channel is two mirrored halves, whose backs are capped with hydrogen and face each other across a gap.", "check_against_measurements": {"summary": "Barriers for holes were compared with 18 photoemission values from three groups, mostly of simple oxides on GaN. A change of insulator within one group's values was 0.63 eV off, against 1.03 eV for predicting no change, but among the metal oxides alone it was hardly better than predicting no change. Barriers for electrons failed the same check (1.6 eV off, no better than no change), and oxynitrides, the interface's own dipole and the other properties are unchecked.", "properties": {"barrier for holes": {"bar": "missed, with an error in a change of 0.63 eV, where 0.5 was allowed and predicting no change gives 1.03", "least_change_taken_as_resolved": "0.65 eV"}}, "failed": {"barrier for electrons": "an error in a change of 1.63 eV, against a bar of 0.50 and 1.60 for predicting no change"}}, "known_limit": "Against 12 measured cases on GaN and SiC, ten of this method's conduction edges were within about 0.8 eV, as often high as low. MgO's was about 3 eV too low, and that of an oxide of Al and Ti 1.5 eV too high. So a change in the barrier for electrons between insulators was no better than predicting none.", "caveats": ["By our own rule, a cell is partly crystallised if its cations' strongest Bragg peak is over half a perfect crystal's. Glassy ones have 0.15 to 0.4 of it, and some lie between.", "The hybrid's gaps of these glasses can miss those of real films by about 2 eV either way. Silica's is 9.9 eV against a measured 8.9 (Afanas'ev and Stesmans, 2000), and MgO's barriers on GaN are 2.3 eV for holes and 0.1 for electrons, against a measured 1.2 and 2.8 (Supardan and colleagues, 2019)."], "against_photoemission": "This very pair wasn't compared. In the check's Ga₂O₃ on GaN, the insulator's conduction edge over the channel's valence edge is 0.38 eV below one group's measured value, and the barrier for holes is within 0.1 eV of one group's measured value. This design may miss by another amount.", "quench_ps": 13.8, "partly_crystallised": false, "strongest_bragg_peak_of_the_cations": 0.197, "barriers_ev": {"electrons": 1.106, "holes": 0.805}, "r2scan_gap_at_one_k_point_ev": 1.651, "largest_force_left_ev_angstrom": 0.211, "structure_from_learned_potential": {"lattice_angstrom": [[9.567, 5.524, 0.0], [-9.567, 5.524, 0.0], [0.0, 0.0, 49.43]], "sites_fractional": [["Ga", 0.0058, 0.4986, 0.5681], ["Ga", 0.1676, 0.8369, 0.5664], ["Ga", 0.0049, 0.0018, 0.5678], ["Ga", 0.1708, 0.3317, 0.5692], ["Ga", 0.3383, 0.6693, 0.5618], ["Ga", 0.3395, 0.1687, 0.5659], ["Ga", 0.5057, 0.4988, 0.5669], ["Ga", 0.6693, 0.83, 0.5681], ["Ga", 0.5073, 0.0037, 0.5652], ["Ga", 0.6724, 0.3342, 0.5672], ["Ga", 0.8365, 0.6676, 0.5676], ["Ga", 0.842, 0.1678, 0.566], ["N", 0.1708, 0.6699, 0.5546], ["N", 0.3371, 0.0003, 0.5543], ["N", 0.1726, 0.1688, 0.5541], ["N", 0.3375, 0.5008, 0.5556], ["N", 0.5043, 0.8356, 0.5539], ["N", 0.5058, 0.3333, 0.5539], ["N", 0.669, 0.6643, 0.5536], ["N", 0.8356, 0.9969, 0.5548], ["N", 0.6733, 0.1691, 0.5536], ["N", 0.8399, 0.5005, 0.5553], ["N", 0.0023, 0.8342, 0.5541], ["N", 0.0094, 0.3361, 0.5543], ["Ga", 0.1656, 0.6668, 0.5145], ["Ga", 0.3335, 0.0001, 0.5146], ["Ga", 0.1668, 0.1668, 0.5151], ["Ga", 0.3334, 0.498, 0.5148], ["Ga", 0.5022, 0.8346, 0.5141], ["Ga", 0.501, 0.3333, 0.5147], ["Ga", 0.6672, 0.6665, 0.5149], ["Ga", 0.8337, 0.9992, 0.5153], ["Ga", 0.6681, 0.1678, 0.5146], ["Ga", 0.8341, 0.5003, 0.5155], ["Ga", 0.9995, 0.8336, 0.515], ["Ga", 0.0016, 0.3339, 0.5151], ["N", 0.0, 0.5, 0.5021], ["N", 0.1667, 0.8333, 0.5021], ["N", 0.0, 0.0, 0.5021], ["N", 0.1667, 0.3333, 0.5021], ["N", 0.3333, 0.6667, 0.5021], ["N", 0.3333, 0.1667, 0.5021], ["N", 0.5, 0.5, 0.5021], ["N", 0.6667, 0.8333, 0.5021], ["N", 0.5, 0.0, 0.5021], ["N", 0.6667, 0.3333, 0.5021], ["N", 0.8333, 0.6667, 0.5021], ["N", 0.8333, 0.1667, 0.5021], ["Ga", 0.0, 0.5, 0.4625], ["Ga", 0.1667, 0.8333, 0.4625], ["Ga", 0.0, 0.0, 0.4625], ["Ga", 0.1667, 0.3333, 0.4625], ["Ga", 0.3333, 0.6667, 0.4625], ["Ga", 0.3333, 0.1667, 0.4625], ["Ga", 0.5, 0.5, 0.4625], ["Ga", 0.6667, 0.8333, 0.4625], ["Ga", 0.5, 0.0, 0.4625], ["Ga", 0.6667, 0.3333, 0.4625], ["Ga", 0.8333, 0.6667, 0.4625], ["Ga", 0.8333, 0.1667, 0.4625], ["N", 0.1667, 0.6667, 0.4496], ["N", 0.3333, 1.0, 0.4496], ["N", 0.1667, 0.1667, 0.4496], ["N", 0.3333, 0.5, 0.4496], ["N", 0.5, 0.8333, 0.4496], ["N", 0.5, 0.3333, 0.4496], ["N", 0.6667, 0.6667, 0.4496], ["N", 0.8333, 1.0, 0.4496], ["N", 0.6667, 0.1667, 0.4496], ["N", 0.8333, 0.5, 0.4496], ["N", 0.0, 0.8333, 0.4496], ["N", 1.0, 0.3333, 0.4496], ["Ga", 0.1667, 0.6667, 0.41], ["Ga", 0.3333, 1.0, 0.41], ["Ga", 0.1667, 0.1667, 0.41], ["Ga", 0.3333, 0.5, 0.41], ["Ga", 0.5, 0.8333, 0.41], ["Ga", 0.5, 0.3333, 0.41], ["Ga", 0.6667, 0.6667, 0.41], ["Ga", 0.8333, 1.0, 0.41], ["Ga", 0.6667, 0.1667, 0.41], ["Ga", 0.8333, 0.5, 0.41], ["Ga", 0.0, 0.8333, 0.41], ["Ga", 1.0, 0.3333, 0.41], ["N", 0.0, 0.5, 0.397], ["N", 0.1667, 0.8333, 0.397], ["N", 0.0, 0.0, 0.397], ["N", 0.1667, 0.3333, 0.397], ["N", 0.3333, 0.6667, 0.397], ["N", 0.3333, 0.1667, 0.397], ["N", 0.5, 0.5, 0.397], ["N", 0.6667, 0.8333, 0.397], ["N", 0.5, 0.0, 0.397], ["N", 0.6667, 0.3333, 0.397], ["N", 0.8333, 0.6667, 0.397], ["N", 0.8333, 0.1667, 0.397], ["Ga", 0.0, 0.5, 0.3575], ["Ga", 0.1667, 0.8333, 0.3575], ["Ga", 0.0, 0.0, 0.3575], ["Ga", 0.1667, 0.3333, 0.3575], ["Ga", 0.3333, 0.6667, 0.3575], ["Ga", 0.3333, 0.1667, 0.3575], ["Ga", 0.5, 0.5, 0.3575], ["Ga", 0.6667, 0.8333, 0.3575], ["Ga", 0.5, 0.0, 0.3575], ["Ga", 0.6667, 0.3333, 0.3575], ["Ga", 0.8333, 0.6667, 0.3575], ["Ga", 0.8333, 0.1667, 0.3575], ["N", 0.1667, 0.6667, 0.3445], ["N", 0.3333, 1.0, 0.3445], ["N", 0.1667, 0.1667, 0.3445], ["N", 0.3333, 0.5, 0.3445], ["N", 0.5, 0.8333, 0.3445], ["N", 0.5, 0.3333, 0.3445], ["N", 0.6667, 0.6667, 0.3445], ["N", 0.8333, 1.0, 0.3445], ["N", 0.6667, 0.1667, 0.3445], ["N", 0.8333, 0.5, 0.3445], ["N", 0.0, 0.8333, 0.3445], ["N", 1.0, 0.3333, 0.3445], ["H", 0.3333, 1.0, 0.3239], ["H", 0.1667, 0.1667, 0.3239], ["H", 0.3333, 0.5, 0.3239], ["H", 0.5, 0.8333, 0.3239], ["H", 0.6667, 0.6667, 0.3239], ["H", 0.6667, 0.1667, 0.3239], ["H", 0.8333, 0.5, 0.3239], ["H", 0.0, 0.8333, 0.3239], ["H", 1.0, 0.3333, 0.3239], ["Ga", 0.9956, 0.4939, 0.9987], ["Ga", 0.1618, 0.8284, 0.0013], ["Ga", 0.0048, 0.0017, 0.9998], ["Ga", 0.1645, 0.3339, 0.0015], ["Ga", 0.3297, 0.6656, 0.0009], ["Ga", 0.3349, 0.169, 0.0001], ["Ga", 0.5007, 0.5012, 0.0001], ["Ga", 0.6651, 0.8262, 0.999], ["Ga", 0.5007, 0.9999, 0.0], ["Ga", 0.6648, 0.3302, 0.0001], ["Ga", 0.8278, 0.6603, 0.0024], ["Ga", 0.8334, 0.1625, 0.9998], ["N", 0.162, 0.662, 0.0133], ["N", 0.3319, 0.9983, 0.0117], ["N", 0.1672, 0.1664, 0.0134], ["N", 0.3337, 0.5019, 0.0133], ["N", 0.4995, 0.8327, 0.0125], ["N", 0.4999, 0.3339, 0.0131], ["N", 0.6633, 0.6638, 0.0141], ["N", 0.8335, 0.9942, 0.0118], ["N", 0.6658, 0.163, 0.0133], ["N", 0.8321, 0.4952, 0.0133], ["N", 0.9975, 0.8322, 0.0135], ["N", 0.9962, 0.3304, 0.0133], ["Ga", 0.1657, 0.6654, 0.0526], ["Ga", 0.3336, 0.0001, 0.0522], ["Ga", 0.1666, 0.1664, 0.0527], ["Ga", 0.3339, 0.5005, 0.0526], ["Ga", 0.5004, 0.8335, 0.0522], ["Ga", 0.5004, 0.3338, 0.0524], ["Ga", 0.6658, 0.6665, 0.053], ["Ga", 0.8333, 0.999, 0.0519], ["Ga", 0.6668, 0.1663, 0.0525], ["Ga", 0.8336, 0.4989, 0.0526], ["Ga", 0.9997, 0.8337, 0.0528], ["Ga", 0.9992, 0.3332, 0.0525], ["N", 0.0, 0.5, 0.0655], ["N", 0.1667, 0.8333, 0.0655], ["N", 0.0, 0.0, 0.0655], ["N", 0.1667, 0.3333, 0.0655], ["N", 0.3333, 0.6667, 0.0655], ["N", 0.3333, 0.1667, 0.0655], ["N", 0.5, 0.5, 0.0655], ["N", 0.6667, 0.8333, 0.0655], ["N", 0.5, 0.0, 0.0655], ["N", 0.6667, 0.3333, 0.0655], ["N", 0.8333, 0.6667, 0.0655], ["N", 0.8333, 0.1667, 0.0655], ["Ga", 0.0, 0.5, 0.1051], ["Ga", 0.1667, 0.8333, 0.1051], ["Ga", 0.0, 0.0, 0.1051], ["Ga", 0.1667, 0.3333, 0.1051], ["Ga", 0.3333, 0.6667, 0.1051], ["Ga", 0.3333, 0.1667, 0.1051], ["Ga", 0.5, 0.5, 0.1051], ["Ga", 0.6667, 0.8333, 0.1051], ["Ga", 0.5, 0.0, 0.1051], ["Ga", 0.6667, 0.3333, 0.1051], ["Ga", 0.8333, 0.6667, 0.1051], ["Ga", 0.8333, 0.1667, 0.1051], ["N", 0.1667, 0.6667, 0.118], ["N", 0.3333, 1.0, 0.118], ["N", 0.1667, 0.1667, 0.118], ["N", 0.3333, 0.5, 0.118], ["N", 0.5, 0.8333, 0.118], ["N", 0.5, 0.3333, 0.118], ["N", 0.6667, 0.6667, 0.118], ["N", 0.8333, 1.0, 0.118], ["N", 0.6667, 0.1667, 0.118], ["N", 0.8333, 0.5, 0.118], ["N", 0.0, 0.8333, 0.118], ["N", 1.0, 0.3333, 0.118], ["Ga", 0.1667, 0.6667, 0.1576], ["Ga", 0.3333, 1.0, 0.1576], ["Ga", 0.1667, 0.1667, 0.1576], ["Ga", 0.3333, 0.5, 0.1576], ["Ga", 0.5, 0.8333, 0.1576], ["Ga", 0.5, 0.3333, 0.1576], ["Ga", 0.6667, 0.6667, 0.1576], ["Ga", 0.8333, 1.0, 0.1576], ["Ga", 0.6667, 0.1667, 0.1576], ["Ga", 0.8333, 0.5, 0.1576], ["Ga", 0.0, 0.8333, 0.1576], ["Ga", 1.0, 0.3333, 0.1576], ["N", 0.0, 0.5, 0.1706], ["N", 0.1667, 0.8333, 0.1706], ["N", 0.0, 0.0, 0.1706], ["N", 0.1667, 0.3333, 0.1706], ["N", 0.3333, 0.6667, 0.1706], ["N", 0.3333, 0.1667, 0.1706], ["N", 0.5, 0.5, 0.1706], ["N", 0.6667, 0.8333, 0.1706], ["N", 0.5, 0.0, 0.1706], ["N", 0.6667, 0.3333, 0.1706], ["N", 0.8333, 0.6667, 0.1706], ["N", 0.8333, 0.1667, 0.1706], ["Ga", 0.0, 0.5, 0.2102], ["Ga", 0.1667, 0.8333, 0.2102], ["Ga", 0.0, 0.0, 0.2102], ["Ga", 0.1667, 0.3333, 0.2102], ["Ga", 0.3333, 0.6667, 0.2102], ["Ga", 0.3333, 0.1667, 0.2102], ["Ga", 0.5, 0.5, 0.2102], ["Ga", 0.6667, 0.8333, 0.2102], ["Ga", 0.5, 0.0, 0.2102], ["Ga", 0.6667, 0.3333, 0.2102], ["Ga", 0.8333, 0.6667, 0.2102], ["Ga", 0.8333, 0.1667, 0.2102], ["N", 0.1667, 0.6667, 0.2231], ["N", 0.3333, 1.0, 0.2231], ["N", 0.1667, 0.1667, 0.2231], ["N", 0.3333, 0.5, 0.2231], ["N", 0.5, 0.8333, 0.2231], ["N", 0.5, 0.3333, 0.2231], ["N", 0.6667, 0.6667, 0.2231], ["N", 0.8333, 1.0, 0.2231], ["N", 0.6667, 0.1667, 0.2231], ["N", 0.8333, 0.5, 0.2231], ["N", 0.0, 0.8333, 0.2231], ["N", 1.0, 0.3333, 0.2231], ["H", 0.3333, 1.0, 0.2438], ["H", 0.1667, 0.1667, 0.2438], ["H", 0.3333, 0.5, 0.2438], ["H", 0.5, 0.8333, 0.2438], ["H", 0.6667, 0.6667, 0.2438], ["H", 0.6667, 0.1667, 0.2438], ["H", 0.8333, 0.5, 0.2438], ["H", 0.0, 0.8333, 0.2438], ["H", 1.0, 0.3333, 0.2438], ["Ga", 0.6786, 0.7657, 0.6777], ["O", 0.2925, 0.5649, 0.6699], ["Ba", 0.8507, 0.0256, 0.8033], ["O", 0.3951, 0.8723, 0.8611], ["Ga", 0.6498, 0.34, 0.7543], ["Ga", 0.6613, 0.6557, 0.6172], ["O", 0.9814, 0.2673, 0.7207], ["Ga", 0.6235, 0.5327, 0.8759], ["O", 0.4731, 0.1956, 0.7639], ["O", 0.6614, 0.3105, 0.9637], ["O", 0.8262, 0.1515, 0.963], ["Ga", 0.7977, 0.1486, 0.7333], ["O", 0.5899, 0.5495, 0.8013], ["O", 0.8136, 0.6586, 0.9657], ["O", 0.0595, 0.8011, 0.862], ["Ba", 0.5423, 0.7559, 0.7645], ["Ga", 0.3504, 0.9473, 0.6213], ["O", 0.5221, 0.4808, 0.6041], ["O", 0.6292, 0.7886, 0.6033], ["O", 0.9086, 0.118, 0.8733], ["O", 0.1948, 0.3502, 0.8701], ["O", 0.6216, 0.8184, 0.8131], ["Ga", 0.7282, 0.6243, 0.7252], ["O", 0.2703, 0.9855, 0.8196], ["Ga", 0.5273, 0.6165, 0.9326], ["O", 0.2052, 0.2058, 0.9207], ["O", 0.374, 0.0207, 0.6535], ["O", 0.5184, 0.018, 0.603], ["Ga", 0.04, 0.7045, 0.6912], ["O", 0.6115, 0.6854, 0.7101], ["Ba", 0.0393, 0.3461, 0.6423], ["Ga", 0.3161, 0.3169, 0.8909], ["Ga", 0.7662, 0.6212, 0.7877], ["O", 0.0311, 0.9907, 0.9612], ["O", 0.75, 0.1792, 0.6515], ["O", 0.8588, 0.6574, 0.6991], ["Ga", 0.1519, 0.6621, 0.948], ["O", 0.5055, 0.7668, 0.9161], ["O", 0.1866, 0.1456, 0.6556], ["Ga", 0.1995, 0.0591, 0.9396], ["O", 0.4867, 0.4926, 0.9626], ["O", 0.3177, 0.7576, 0.6262], ["O", 0.6722, 0.0637, 0.7019], ["O", 0.241, 0.9548, 0.9173], ["Ba", 0.8055, 0.2846, 0.8552], ["Ga", 0.1466, 0.9767, 0.8442], ["O", 0.9078, 0.7356, 0.8102], ["O", 0.3221, 0.6976, 0.9629], ["O", 0.8367, 0.9494, 0.6768], ["O", 0.6574, 0.3111, 0.6053], ["O", 0.0715, 0.0771, 0.8279], ["O", 0.3578, 0.4676, 0.9175], ["O", 0.846, 0.1865, 0.6023], ["O", 0.6073, 0.4346, 0.7282], ["O", 0.5121, 0.3313, 0.6577], ["Ba", 0.9824, 0.98, 0.7241], ["O", 0.4282, 0.9, 0.7965], ["O", 0.1196, 0.6525, 0.911], ["O", 0.2683, 0.5227, 0.7311], ["O", 0.6832, 0.6489, 0.6532], ["Ga", 0.3174, 0.346, 0.9486], ["O", 0.0452, 0.5141, 0.6044], ["O", 0.2408, 0.9631, 0.7547], ["Ba", 0.9641, 0.8536, 0.6436], ["Ga", 0.1908, 0.1666, 0.6191], ["Ga", 0.9087, 0.4201, 0.796], ["Ga", 0.2616, 0.6263, 0.7038], ["Ga", 0.4159, 0.0017, 0.7697], ["O", 0.7988, 0.7233, 0.7561], ["O", 0.4867, 0.5489, 0.8547], ["Ga", 0.4817, 0.9767, 0.7088], ["Ga", 0.5108, 0.3251, 0.6222], ["Ga", 0.6869, 0.1652, 0.6167], ["O", 0.1676, 0.3388, 0.9651], ["O", 0.0801, 0.5842, 0.7104], ["O", 0.6275, 0.7915, 0.9622], ["O", 0.3353, 0.1876, 0.9627], ["O", 0.1275, 0.8033, 0.9638], ["O", 0.7954, 0.0076, 0.7513], ["O", 0.3622, 0.8093, 0.6915], ["O", 0.5835, 0.8459, 0.6592], ["O", 0.5183, 0.0023, 0.9606], ["O", 0.2398, 0.171, 0.712], ["Ga", 0.9632, 0.8052, 0.952], ["O", 0.0335, 0.0214, 0.6041], ["Ba", 0.315, 0.6306, 0.8761], ["Ga", 0.1205, 0.6736, 0.6237], ["O", 0.7581, 0.7142, 0.855], ["Ba", 0.7186, 0.3598, 0.6855], ["Ba", 0.3977, 0.4167, 0.6927], ["O", 0.3522, 0.1729, 0.6042], ["Ga", 0.4967, 0.8346, 0.9491], ["O", 0.1703, 0.8444, 0.6045], ["Ba", 0.13, 0.7507, 0.7901], ["Ga", 0.7239, 0.0251, 0.6697], ["Ga", 0.613, 0.6734, 0.83], ["Ba", 0.7903, 0.4901, 0.9257], ["O", 0.0491, 0.4962, 0.7701], ["O", 0.7759, 0.5011, 0.8687], ["O", 0.0068, 0.499, 0.9611], ["O", 0.723, 0.2117, 0.9135], ["Ga", 0.8921, 0.6478, 0.8445], ["O", 0.8287, 0.677, 0.604], ["O", 0.6555, 0.613, 0.9102], ["Ga", 0.0716, 0.4364, 0.7377], ["O", 0.1892, 0.3231, 0.606], ["Ga", 0.6829, 0.1707, 0.9492], ["Ga", 0.3949, 0.7477, 0.6578], ["Ga", 0.3361, 0.1242, 0.7349], ["Ba", 0.0067, 0.2857, 0.9251], ["Ga", 0.4294, 0.9723, 0.8306], ["O", 0.7499, 0.2826, 0.7354], ["O", 0.4796, 0.9306, 0.7435], ["Ga", 0.0786, 0.1679, 0.8601], ["O", 0.8466, 0.245, 0.806], ["O", 0.7677, 0.4546, 0.7807], ["Ga", 0.2768, 0.0692, 0.6779], ["O", 0.9665, 0.5365, 0.8267], ["O", 0.2189, 0.1167, 0.8707], ["O", 0.122, 0.8953, 0.6888], ["O", 0.4882, 0.3395, 0.8829], ["O", 0.0287, 0.6372, 0.6554], ["Ba", 0.7755, 0.8783, 0.895], ["Ga", 0.1017, 0.8043, 0.8988], ["Ba", 0.4267, 0.2898, 0.8261], ["O", 0.4311, 0.1099, 0.7042], ["O", 0.9483, 0.7956, 0.9154], ["O", 0.5499, 0.1564, 0.8393], ["Ba", 0.4701, 0.0916, 0.8915]]}, "structure_after_r2scan": {"lattice_angstrom": [[9.567, 5.524, 0.0], [-9.567, 5.524, 0.0], [0.0, 0.0, 49.43]], "sites_fractional": [["Ga", 0.0014, 0.4982, 0.5685], ["Ga", 0.1643, 0.8362, 0.5667], ["Ga", 0.0017, 0.0008, 0.5685], ["Ga", 0.1672, 0.3303, 0.57], ["Ga", 0.3361, 0.6685, 0.5624], ["Ga", 0.3362, 0.168, 0.5669], ["Ga", 0.5026, 0.4976, 0.5669], ["Ga", 0.6667, 0.8306, 0.5682], ["Ga", 0.5035, 0.0027, 0.5658], ["Ga", 0.6686, 0.3333, 0.5679], ["Ga", 0.8326, 0.6675, 0.5684], ["Ga", 0.8377, 0.1672, 0.5673], ["N", 0.1681, 0.6689, 0.5549], ["N", 0.3342, 0.0002, 0.5546], ["N", 0.1698, 0.1681, 0.5546], ["N", 0.3338, 0.4991, 0.5557], ["N", 0.5014, 0.8355, 0.554], ["N", 0.5026, 0.332, 0.5541], ["N", 0.6657, 0.6642, 0.5537], ["N", 0.8338, 0.9981, 0.5551], ["N", 0.6697, 0.1683, 0.5541], ["N", 0.8355, 0.5, 0.5556], ["N", 0.999, 0.8334, 0.5544], ["N", 0.0057, 0.3352, 0.555], ["Ga", 0.1654, 0.6668, 0.5147], ["Ga", 0.3333, 0.0003, 0.5149], ["Ga", 0.1666, 0.1668, 0.5154], ["Ga", 0.3329, 0.4978, 0.5151], ["Ga", 0.5018, 0.8347, 0.5143], ["Ga", 0.5007, 0.333, 0.5149], ["Ga", 0.6671, 0.6666, 0.515], ["Ga", 0.8337, 0.9997, 0.5156], ["Ga", 0.6678, 0.1678, 0.5149], ["Ga", 0.8333, 0.5003, 0.5158], ["Ga", 0.9989, 0.8335, 0.5152], ["Ga", 0.0012, 0.3336, 0.5156], ["N", 0.0, 0.5, 0.5021], ["N", 0.1667, 0.8333, 0.5021], ["N", 0.0, 0.0, 0.5021], ["N", 0.1667, 0.3333, 0.5021], ["N", 0.3333, 0.6667, 0.5021], ["N", 0.3333, 0.1667, 0.5021], ["N", 0.5, 0.5, 0.5021], ["N", 0.6667, 0.8333, 0.5021], ["N", 0.5, 0.0, 0.5021], ["N", 0.6667, 0.3333, 0.5021], ["N", 0.8333, 0.6667, 0.5021], ["N", 0.8333, 0.1667, 0.5021], ["Ga", 0.0, 0.5, 0.4625], ["Ga", 0.1667, 0.8333, 0.4625], ["Ga", 0.0, 0.0, 0.4625], ["Ga", 0.1667, 0.3333, 0.4625], ["Ga", 0.3333, 0.6667, 0.4625], ["Ga", 0.3333, 0.1667, 0.4625], ["Ga", 0.5, 0.5, 0.4625], ["Ga", 0.6667, 0.8333, 0.4625], ["Ga", 0.5, 0.0, 0.4625], ["Ga", 0.6667, 0.3333, 0.4625], ["Ga", 0.8333, 0.6667, 0.4625], ["Ga", 0.8333, 0.1667, 0.4625], ["N", 0.1667, 0.6667, 0.4496], ["N", 0.3333, 1.0, 0.4496], ["N", 0.1667, 0.1667, 0.4496], ["N", 0.3333, 0.5, 0.4496], ["N", 0.5, 0.8333, 0.4496], ["N", 0.5, 0.3333, 0.4496], ["N", 0.6667, 0.6667, 0.4496], ["N", 0.8333, 1.0, 0.4496], ["N", 0.6667, 0.1667, 0.4496], ["N", 0.8333, 0.5, 0.4496], ["N", 0.0, 0.8333, 0.4496], ["N", 1.0, 0.3333, 0.4496], ["Ga", 0.1667, 0.6667, 0.41], ["Ga", 0.3333, 1.0, 0.41], ["Ga", 0.1667, 0.1667, 0.41], ["Ga", 0.3333, 0.5, 0.41], ["Ga", 0.5, 0.8333, 0.41], ["Ga", 0.5, 0.3333, 0.41], ["Ga", 0.6667, 0.6667, 0.41], ["Ga", 0.8333, 1.0, 0.41], ["Ga", 0.6667, 0.1667, 0.41], ["Ga", 0.8333, 0.5, 0.41], ["Ga", 0.0, 0.8333, 0.41], ["Ga", 1.0, 0.3333, 0.41], ["N", 0.0, 0.5, 0.397], ["N", 0.1667, 0.8333, 0.397], ["N", 0.0, 0.0, 0.397], ["N", 0.1667, 0.3333, 0.397], ["N", 0.3333, 0.6667, 0.397], ["N", 0.3333, 0.1667, 0.397], ["N", 0.5, 0.5, 0.397], ["N", 0.6667, 0.8333, 0.397], ["N", 0.5, 0.0, 0.397], ["N", 0.6667, 0.3333, 0.397], ["N", 0.8333, 0.6667, 0.397], ["N", 0.8333, 0.1667, 0.397], ["Ga", 0.0, 0.5, 0.3575], ["Ga", 0.1667, 0.8333, 0.3575], ["Ga", 0.0, 0.0, 0.3575], ["Ga", 0.1667, 0.3333, 0.3575], ["Ga", 0.3333, 0.6667, 0.3575], ["Ga", 0.3333, 0.1667, 0.3575], ["Ga", 0.5, 0.5, 0.3575], ["Ga", 0.6667, 0.8333, 0.3575], ["Ga", 0.5, 0.0, 0.3575], ["Ga", 0.6667, 0.3333, 0.3575], ["Ga", 0.8333, 0.6667, 0.3575], ["Ga", 0.8333, 0.1667, 0.3575], ["N", 0.1667, 0.6667, 0.3445], ["N", 0.3333, 1.0, 0.3445], ["N", 0.1667, 0.1667, 0.3445], ["N", 0.3333, 0.5, 0.3445], ["N", 0.5, 0.8333, 0.3445], ["N", 0.5, 0.3333, 0.3445], ["N", 0.6667, 0.6667, 0.3445], ["N", 0.8333, 1.0, 0.3445], ["N", 0.6667, 0.1667, 0.3445], ["N", 0.8333, 0.5, 0.3445], ["N", 0.0, 0.8333, 0.3445], ["N", 1.0, 0.3333, 0.3445], ["H", 0.3333, 1.0, 0.3239], ["H", 0.1667, 0.1667, 0.3239], ["H", 0.3333, 0.5, 0.3239], ["H", 0.5, 0.8333, 0.3239], ["H", 0.6667, 0.6667, 0.3239], ["H", 0.6667, 0.1667, 0.3239], ["H", 0.8333, 0.5, 0.3239], ["H", 0.0, 0.8333, 0.3239], ["H", 1.0, 0.3333, 0.3239], ["Ga", 0.997, 0.4976, 0.9983], ["Ga", 0.1636, 0.8306, 0.0013], ["Ga", 0.0039, 0.0016, 0.9991], ["Ga", 0.1639, 0.3358, 0.0014], ["Ga", 0.3306, 0.6677, 0.0005], ["Ga", 0.3343, 0.1719, 0.9994], ["Ga", 0.5001, 0.5025, 0.9998], ["Ga", 0.664, 0.8272, 0.9989], ["Ga", 0.5014, 0.0033, 0.0003], ["Ga", 0.6656, 0.3336, 0.0007], ["Ga", 0.8299, 0.6643, 0.0018], ["Ga", 0.834, 0.1648, 0.9997], ["N", 0.1636, 0.6642, 0.0132], ["N", 0.3327, 0.0018, 0.0117], ["N", 0.1659, 0.1673, 0.0131], ["N", 0.334, 0.504, 0.0132], ["N", 0.4996, 0.8351, 0.0125], ["N", 0.4992, 0.3356, 0.0131], ["N", 0.6639, 0.6654, 0.0138], ["N", 0.8332, 0.9955, 0.0115], ["N", 0.6667, 0.1656, 0.0135], ["N", 0.8337, 0.4991, 0.0132], ["N", 0.9994, 0.8346, 0.0135], ["N", 0.9962, 0.3332, 0.0133], ["Ga", 0.1658, 0.6654, 0.0525], ["Ga", 0.3336, 0.0007, 0.052], ["Ga", 0.1664, 0.1664, 0.0524], ["Ga", 0.3339, 0.5008, 0.0525], ["Ga", 0.5002, 0.8336, 0.0522], ["Ga", 0.5, 0.3339, 0.0524], ["Ga", 0.6658, 0.6665, 0.0527], ["Ga", 0.8334, 0.9991, 0.0517], ["Ga", 0.667, 0.1666, 0.0525], ["Ga", 0.834, 0.4996, 0.0524], ["Ga", 0.9998, 0.8339, 0.0526], ["Ga", 0.9991, 0.3337, 0.0523], ["N", 0.0, 0.5, 0.0655], ["N", 0.1667, 0.8333, 0.0655], ["N", 0.0, 0.0, 0.0655], ["N", 0.1667, 0.3333, 0.0655], ["N", 0.3333, 0.6667, 0.0655], ["N", 0.3333, 0.1667, 0.0655], ["N", 0.5, 0.5, 0.0655], ["N", 0.6667, 0.8333, 0.0655], ["N", 0.5, 0.0, 0.0655], ["N", 0.6667, 0.3333, 0.0655], ["N", 0.8333, 0.6667, 0.0655], ["N", 0.8333, 0.1667, 0.0655], ["Ga", 0.0, 0.5, 0.1051], ["Ga", 0.1667, 0.8333, 0.1051], ["Ga", 0.0, 0.0, 0.1051], ["Ga", 0.1667, 0.3333, 0.1051], ["Ga", 0.3333, 0.6667, 0.1051], ["Ga", 0.3333, 0.1667, 0.1051], ["Ga", 0.5, 0.5, 0.1051], ["Ga", 0.6667, 0.8333, 0.1051], ["Ga", 0.5, 0.0, 0.1051], ["Ga", 0.6667, 0.3333, 0.1051], ["Ga", 0.8333, 0.6667, 0.1051], ["Ga", 0.8333, 0.1667, 0.1051], ["N", 0.1667, 0.6667, 0.118], ["N", 0.3333, 1.0, 0.118], ["N", 0.1667, 0.1667, 0.118], ["N", 0.3333, 0.5, 0.118], ["N", 0.5, 0.8333, 0.118], ["N", 0.5, 0.3333, 0.118], ["N", 0.6667, 0.6667, 0.118], ["N", 0.8333, 1.0, 0.118], ["N", 0.6667, 0.1667, 0.118], ["N", 0.8333, 0.5, 0.118], ["N", 0.0, 0.8333, 0.118], ["N", 1.0, 0.3333, 0.118], ["Ga", 0.1667, 0.6667, 0.1576], ["Ga", 0.3333, 1.0, 0.1576], ["Ga", 0.1667, 0.1667, 0.1576], ["Ga", 0.3333, 0.5, 0.1576], ["Ga", 0.5, 0.8333, 0.1576], ["Ga", 0.5, 0.3333, 0.1576], ["Ga", 0.6667, 0.6667, 0.1576], ["Ga", 0.8333, 1.0, 0.1576], ["Ga", 0.6667, 0.1667, 0.1576], ["Ga", 0.8333, 0.5, 0.1576], ["Ga", 0.0, 0.8333, 0.1576], ["Ga", 1.0, 0.3333, 0.1576], ["N", 0.0, 0.5, 0.1706], ["N", 0.1667, 0.8333, 0.1706], ["N", 0.0, 0.0, 0.1706], ["N", 0.1667, 0.3333, 0.1706], ["N", 0.3333, 0.6667, 0.1706], ["N", 0.3333, 0.1667, 0.1706], ["N", 0.5, 0.5, 0.1706], ["N", 0.6667, 0.8333, 0.1706], ["N", 0.5, 0.0, 0.1706], ["N", 0.6667, 0.3333, 0.1706], ["N", 0.8333, 0.6667, 0.1706], ["N", 0.8333, 0.1667, 0.1706], ["Ga", 0.0, 0.5, 0.2102], ["Ga", 0.1667, 0.8333, 0.2102], ["Ga", 0.0, 0.0, 0.2102], ["Ga", 0.1667, 0.3333, 0.2102], ["Ga", 0.3333, 0.6667, 0.2102], ["Ga", 0.3333, 0.1667, 0.2102], ["Ga", 0.5, 0.5, 0.2102], ["Ga", 0.6667, 0.8333, 0.2102], ["Ga", 0.5, 0.0, 0.2102], ["Ga", 0.6667, 0.3333, 0.2102], ["Ga", 0.8333, 0.6667, 0.2102], ["Ga", 0.8333, 0.1667, 0.2102], ["N", 0.1667, 0.6667, 0.2231], ["N", 0.3333, 1.0, 0.2231], ["N", 0.1667, 0.1667, 0.2231], ["N", 0.3333, 0.5, 0.2231], ["N", 0.5, 0.8333, 0.2231], ["N", 0.5, 0.3333, 0.2231], ["N", 0.6667, 0.6667, 0.2231], ["N", 0.8333, 1.0, 0.2231], ["N", 0.6667, 0.1667, 0.2231], ["N", 0.8333, 0.5, 0.2231], ["N", 0.0, 0.8333, 0.2231], ["N", 1.0, 0.3333, 0.2231], ["H", 0.3333, 1.0, 0.2438], ["H", 0.1667, 0.1667, 0.2438], ["H", 0.3333, 0.5, 0.2438], ["H", 0.5, 0.8333, 0.2438], ["H", 0.6667, 0.6667, 0.2438], ["H", 0.6667, 0.1667, 0.2438], ["H", 0.8333, 0.5, 0.2438], ["H", 0.0, 0.8333, 0.2438], ["H", 1.0, 0.3333, 0.2438], ["Ga", 0.6445, 0.7595, 0.6787], ["O", 0.2591, 0.5569, 0.6739], ["Ba", 0.7756, 0.0122, 0.8108], ["O", 0.2852, 0.8625, 0.8671], ["Ga", 0.6003, 0.3328, 0.7575], ["Ga", 0.6503, 0.6562, 0.6172], ["O", 0.9263, 0.2489, 0.7256], ["Ga", 0.601, 0.5298, 0.8779], ["O", 0.424, 0.1907, 0.768], ["O", 0.6623, 0.3183, 0.9643], ["O", 0.8275, 0.1594, 0.9629], ["Ga", 0.742, 0.1323, 0.7387], ["O", 0.5501, 0.5738, 0.7996], ["O", 0.8215, 0.6705, 0.9653], ["O", 0.0191, 0.8205, 0.8608], ["Ba", 0.4827, 0.7467, 0.77], ["Ga", 0.3413, 0.933, 0.622], ["O", 0.5147, 0.4809, 0.6042], ["O", 0.6259, 0.7939, 0.6033], ["O", 0.8906, 0.1335, 0.8772], ["O", 0.1682, 0.369, 0.8738], ["O", 0.5335, 0.8027, 0.825], ["Ga", 0.6922, 0.6181, 0.7254], ["O", 0.2394, 0.0083, 0.819], ["Ga", 0.5238, 0.6284, 0.9334], ["O", 0.1966, 0.2169, 0.9203], ["O", 0.3611, 0.9973, 0.6554], ["O", 0.5086, 0.0128, 0.6038], ["Ga", 0.0028, 0.6957, 0.6921], ["O", 0.5714, 0.6725, 0.7103], ["Ba", 0.0219, 0.3476, 0.6427], ["Ga", 0.3008, 0.3283, 0.8898], ["Ga", 0.7252, 0.6225, 0.7879], ["O", 0.0273, 0.9885, 0.9606], ["O", 0.7308, 0.1758, 0.6535], ["O", 0.8209, 0.644, 0.6992], ["Ga", 0.1566, 0.6684, 0.9467], ["O", 0.5111, 0.785, 0.9153], ["O", 0.1765, 0.1345, 0.6567], ["Ga", 0.193, 0.0712, 0.9389], ["O", 0.4847, 0.4977, 0.9625], ["O", 0.2917, 0.7422, 0.629], ["O", 0.6269, 0.0608, 0.7048], ["O", 0.2331, 0.9679, 0.9166], ["Ba", 0.7883, 0.2936, 0.8586], ["Ga", 0.1087, 0.9934, 0.8429], ["O", 0.8635, 0.7399, 0.8104], ["O", 0.3254, 0.7028, 0.9627], ["O", 0.8007, 0.9452, 0.6806], ["O", 0.6474, 0.3074, 0.6059], ["O", 0.0132, 0.0786, 0.8297], ["O", 0.352, 0.4838, 0.9178], ["O", 0.8344, 0.1838, 0.6035], ["O", 0.5704, 0.4286, 0.73], ["O", 0.4982, 0.3277, 0.6586], ["Ba", 0.9412, 0.9862, 0.7296], ["O", 0.3661, 0.8824, 0.8005], ["O", 0.1347, 0.6627, 0.9098], ["O", 0.2186, 0.5152, 0.7364], ["O", 0.6664, 0.6569, 0.6532], ["Ga", 0.3145, 0.3566, 0.9477], ["O", 0.0264, 0.5137, 0.6051], ["O", 0.1964, 0.952, 0.7565], ["Ba", 0.9355, 0.8589, 0.646], ["Ga", 0.1832, 0.1642, 0.62], ["Ga", 0.8598, 0.418, 0.798], ["Ga", 0.2176, 0.6109, 0.7072], ["Ga", 0.3655, 0.997, 0.7744], ["O", 0.7737, 0.7174, 0.7556], ["O", 0.4538, 0.5152, 0.8553], ["Ga", 0.437, 0.9723, 0.7133], ["Ga", 0.5044, 0.3276, 0.6232], ["Ga", 0.6752, 0.1616, 0.6183], ["O", 0.1656, 0.3466, 0.9652], ["O", 0.0314, 0.5634, 0.7098], ["O", 0.6211, 0.7928, 0.9622], ["O", 0.3306, 0.1952, 0.9623], ["O", 0.1373, 0.8094, 0.9639], ["O", 0.7395, 0.9925, 0.7574], ["O", 0.3233, 0.7989, 0.6969], ["O", 0.5475, 0.8422, 0.6621], ["O", 0.5205, 0.0112, 0.9611], ["O", 0.1917, 0.194, 0.7244], ["Ga", 0.9767, 0.8064, 0.95], ["O", 0.0259, 0.0199, 0.6048], ["Ba", 0.3217, 0.6477, 0.8762], ["Ga", 0.0964, 0.6734, 0.6244], ["O", 0.7186, 0.7139, 0.8557], ["Ba", 0.6946, 0.3512, 0.6896], ["Ba", 0.3599, 0.3967, 0.6957], ["O", 0.3455, 0.1749, 0.6051], ["Ga", 0.4975, 0.8451, 0.9486], ["O", 0.1641, 0.8459, 0.6046], ["Ba", 0.0804, 0.7451, 0.7909], ["Ga", 0.6869, 0.0202, 0.6736], ["Ga", 0.5669, 0.6648, 0.8326], ["Ba", 0.7839, 0.4986, 0.9257], ["O", 0.9888, 0.4952, 0.7704], ["O", 0.7528, 0.506, 0.8688], ["O", 0.0085, 0.5089, 0.9608], ["O", 0.7215, 0.228, 0.9142], ["Ga", 0.86, 0.6582, 0.8448], ["O", 0.8201, 0.6775, 0.6047], ["O", 0.6501, 0.6234, 0.9109], ["Ga", 0.0201, 0.4231, 0.7404], ["O", 0.1773, 0.3194, 0.6072], ["Ga", 0.6854, 0.1807, 0.9495], ["Ga", 0.3585, 0.7429, 0.6628], ["Ga", 0.2844, 0.1201, 0.7389], ["Ba", 0.0083, 0.3093, 0.9243], ["Ga", 0.3661, 0.9577, 0.8348], ["O", 0.7019, 0.2717, 0.7406], ["O", 0.4514, 0.9462, 0.7486], ["Ga", 0.0551, 0.1915, 0.8603], ["O", 0.809, 0.2469, 0.809], ["O", 0.7021, 0.4399, 0.7866], ["Ga", 0.2517, 0.0406, 0.6765], ["O", 0.93, 0.544, 0.8268], ["O", 0.2037, 0.1481, 0.8668], ["O", 0.0898, 0.8886, 0.6902], ["O", 0.4735, 0.3402, 0.8881], ["O", 0.0044, 0.6443, 0.6556], ["Ba", 0.8021, 0.8853, 0.8967], ["Ga", 0.125, 0.8176, 0.893], ["Ba", 0.4259, 0.2903, 0.8256], ["O", 0.3753, 0.1002, 0.7068], ["O", 0.9595, 0.7819, 0.9139], ["O", 0.5174, 0.1262, 0.8438], ["Ba", 0.4645, 0.1063, 0.8953]]}, "definitions": "The barrier for holes is the channel's valence edge less the insulator's, and that for electrons is the insulator's conduction edge less the channel's. By our own rule, the glass's valence edge passes over one filled level for every 20 anions, which in oxides usually puts it 0.2 to 0.7 eV under the highest, and with nitrogen can put it further. Its conduction edge passes over up to as many empty levels that are spread over fewer than ten atoms.", "run_times": ["r²SCAN and HSE06 on the channel's crystal (4 atoms): 11 s on 16 vCPUs (Intel Xeon).", "melt, quench and vibrations of the glass with PET-MAD, 6 runs (113 atoms): 2,467 to 2,678 s each on 4 vCPUs (AMD EPYC).", "r²SCAN relaxation of the glass in the DFT code, 6 runs (113 atoms): 236 to 598 s each on 16 vCPUs (AMD EPYC, Intel Xeon).", "levels of the glass in the DFT code, once with HSE06 and twice with dielectric-dependent PBE0, 6 runs (113 atoms): 511 to 1,018 s each on 16 vCPUs (AMD EPYC, Intel Xeon).", "melt and quench of the insulator on the channel with PET-MAD, 10 runs (297 atoms): 653 to 1,509 s each on 16 vCPUs (AMD EPYC).", "r²SCAN relaxation of the stack in the DFT code, 10 runs (387 atoms): 439 to 1,197 s each on 16 vCPUs (Intel Xeon)."]}